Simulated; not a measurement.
{"formula": "Pb2SiS4", "space_group": "P2_1/c", "property": "dielectric response", "method": {"name": "r²SCAN perturbation theory, at 0 K", "program": "dft", "known_error": "In our tests of r²SCAN on salts of Pb or Bi, without spin–orbit coupling, the static permittivity was typically 17% from the measured one and up to 68% (12 crystals), and no electronic permittivity under 10 was compared with a measurement."}, "notes": ["The indices and the reflectance, at normal incidence, hold well below the gap and above the vibrations, and the polarisability is by Clausius and Mossotti's relation. A single permittivity is a mean over directions, and the single index and the reflectance follow from the mean electronic permittivity. The principal indices are listed lowest first, and the birefringence is their spread.", "Tensors have x along a and y in the plane of a and b, and a Born tensor is that of the atom at its site's listed position, with a row for each direction of the field. An element's sites are numbered in the structure's order.", "The listed frequencies are harmonic, at Γ and transverse, with each degenerate set given once. Stability away from Γ wasn't calculated.", "The remaining notes are on the crystal's structure and ground state.", "The gap in r²SCAN is typically 20 to 30% too narrow, by our tests.", "With spin–orbit coupling a gap in r²SCAN is usually too narrow, so it needn't be nearer the real one than the gap without."], "caution": "The crystal's structure or ground state is in some doubt; see the notes after the results.", "structure": {"cell": {"a": 6.637, "b": 6.823, "c": 16.862, "beta": 108.56}, "sites": [["Pb", "4e", 0.2436, 0.2949, 0.0215], ["Pb", "4e", 0.2641, 0.1739, 0.7897], ["Si", "4e", 0.2103, 0.7419, 0.3977], ["S", "4e", -0.0056, 0.489, 0.1396], ["S", "4e", -0.0153, 0.5099, 0.6243], ["S", "4e", 0.3807, 0.7221, 0.0273], ["S", "4e", 0.42, 0.7161, 0.3251]], "relaxed_in": "r²SCAN", "starting_structure": "a measured one from the Crystallography Open Database"}, "values": {"static_permittivity": 31.6, "electronic_permittivity": 6.76, "ionic_permittivity": 24.9, "refractive_index": 2.6, "principal_refractive_indices": [2.512, 2.599, 2.688], "birefringence": 0.177, "reflectance_below_the_gap": 0.198, "electronic_polarisability_Å3_per_formula_unit": 28.4, "static_permittivity_tensor": [[19.0, 0, -0.9], [0, 30.4, 0], [-0.9, 0, 45.5]], "electronic_permittivity_tensor": [[6.38, 0, 0.25], [0, 6.76, 0], [0.25, 0, 7.16]], "born_charges_e": [{"site": "Pb1", "mean": 3.62, "tensor": [[3.92, 0.1, 0.04], [0.06, 3.23, -0.18], [0.2, -0.29, 3.72]]}, {"site": "Pb2", "mean": 3.37, "tensor": [[2.51, -0.38, 0.17], [0.02, 3.42, -0.23], [-0.02, -0.5, 4.19]]}, {"site": "Si", "mean": 2.41, "tensor": [[2.41, -0.65, 0.53], [-0.1, 2.69, 0.69], [0.42, 0.19, 2.14]]}, {"site": "S1", "mean": -2.58, "tensor": [[-2.07, 0.11, -0.48], [0.32, -2.49, -0.02], [-0.64, 0.29, -3.17]]}, {"site": "S2", "mean": -2.26, "tensor": [[-1.87, 0.36, 0.31], [0.28, -2.87, 0.11], [0.46, -0.22, -2.05]]}, {"site": "S3", "mean": -2.35, "tensor": [[-2.52, -0.35, -0.53], [-0.27, -1.98, 0.25], [-0.27, 0.2, -2.55]]}, {"site": "S4", "mean": -2.22, "tensor": [[-2.38, -0.57, -0.05], [-0.52, -2.0, -0.75], [-0.16, -0.86, -2.27]]}], "infrared_active_frequencies_cm-1": [21, 28, 41, 43, 44, 45, 51, 58, 58, 76, 82, 100, 106, 116, 119, 126, 143, 145, 154, 178, 179, 186, 189, 222, 223, 235, 235, 251, 261, 270, 273, 392, 392, 502, 510, 516, 517, 535, 536], "permittivity_that_each_adds": [4.71, 0.87, 0.02, 0.7, 1.05, 0.72, 0.93, 1.11, 5.1, 0.64, 2.88, 1.86, 0.38, 1.39, 0.02, 0.64, 0.05, 0.25, 0.14, 0.03, 0.01, 0.0, 0.08, 0.11, 0.02, 0.01, 0.13, 0.02, 0.23, 0.15, 0.11, 0.01, 0.0, 0.15, 0.09, 0.0, 0.1, 0.05, 0.09], "other_optical_frequencies_cm-1": [28, 30, 35, 37, 39, 44, 49, 50, 57, 59, 59, 64, 87, 92, 105, 118, 131, 131, 133, 137, 154, 169, 171, 174, 191, 192, 206, 219, 227, 228, 254, 266, 280, 282, 391, 391, 500, 505, 510, 512, 530, 532], "highest_polar_longitudinal_frequency_cm-1": 551}, "ground_state": {"method": "r²SCAN", "program": "dft", "energy_above_hull_meV_per_atom": 5, "magnetic_order": "none"}, "notes_on_the_results": {"notes": ["Of the 24.9 that the ions add to the mean permittivity, 5.10 comes from the vibration at 58 cm⁻¹ (kinetic energy 46% Pb and 45% S), 4.71 from that at 21 cm⁻¹ (71% Pb and 24% S) and 2.88 from that at 82 cm⁻¹ (47% S, 42% Pb and 11% Si). The polar vibrations' mean frequency, weighted by what each adds and taken over inverse squares, is 39 cm⁻¹.", "The lowest optical vibration's kinetic energy is 71% Pb and 24% S, and the highest one's 64% Si and 35% S.", "The structure's symmetry forbids piezoelectricity.", "The remaining notes are on the crystal's structure and ground state.", "Its volume ends 6% larger than in the measured structure from which it began, which is beyond the usual error.", "The crystal lies 5 meV per atom above another structure of this formula, one built by analogy with a form of Pb₂SiSe₄, in space group P2_1/c too but with its atoms arranged differently."]}, "run_times": {"this_property": ["r²SCAN DFPT Γ-point phonons, permittivity and Born charges with their ground state (28 atoms, 24 k-points, further k-points of its own for the field's response): 77 s on 16 vCPUs (AMD EPYC).", "r²SCAN DFPT Γ-point phonons with their ground state (28 atoms, 80 k-points): 6.3 min on 16 vCPUs (Intel Xeon).", "Together these used 2.0 vCPU-hours."]}}